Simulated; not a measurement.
{"formula": "Y2MgMnO6", "space_group": "P2_1/c", "property": "relaxed structure and formation energy", "method": {"name": "r²SCAN+U (U = 1.7 eV on Mn)", "program": "dft", "known_error": "On oxides and halides with a U in our tests, it missed measured formation enthalpies by 0.03 eV per atom and volumes by 1% on average. Its competing phases and elements may have used one too. Put on one zero, their energies agreed within 0.13 meV per atom in nine of ten, but about one magnetic run in fifty ended in another state."}, "notes": ["A learned potential took the relaxation's first steps, and DFT finished it. No distortion of lower symmetry was looked for, except any that an order of spins or orbitals brings, so the crystal may be unstable against one.", "The hull is built from a list of measured and predicted phases of these elements, in the same method. Most of those were relaxed by a learned potential and then loosely by DFT, which in a few left the potential's cell as it was.", "The energies of the metals with a U, and of O₂, F₂ and Cl₂, each have a shift that is fitted to measured formation enthalpies.", "A label such as O1 counts that element's sites, in the structure's order.", "The formation energy is relative to hcp Y (ferromagnetic in r²SCAN, unlike the real metal; the moments lower that metal by about 40 meV per Y atom), hcp Mg, Mn's fitted energy and O₂'s fitted energy.", "Our list of phases has no other structure of this formula, so none was compared.", "In our tests on oxides, the gap in r²SCAN with a U missed measured ones by 0.5 eV on average, and was about as often too wide as too narrow.", "r²SCAN+U can choose the wrong magnetic order, or give one to a crystal that really has none."], "caution": "Some of these results are doubtful; see the notes after them.", "structure": {"cell": {"a": 5.242, "b": 5.521, "c": 9.165, "beta": 124.85}, "sites": [["Y", "4e", 0.2319, 0.0665, 0.7488], ["Mg", "2a", 0, 0, 0], ["Mn", "2d", 0.5, 0, 0.5], ["O", "4e", 0.1545, 0.1888, 0.4489], ["O", "4e", 0.2595, 0.7093, 0.444], ["O", "4e", 0.3629, 0.0355, 0.2594]], "relaxed_in": "r²SCAN+U (U = 1.7 eV on Mn)", "before_relaxation": {"source": "a calculated one from the Alexandria database", "space_group": "P2_1/c", "cell": {"a": 5.305, "b": 5.594, "c": 9.282, "beta": 124.85}, "sites": [["Y", "4e", 0.2311, 0.0668, 0.7486], ["Mg", "2a", 0, 0, 0], ["Mn", "2d", 0.5, 0, 0.5], ["O", "4e", 0.152, 0.1892, 0.4474], ["O", "4e", 0.2568, 0.7084, 0.4417], ["O", "4e", 0.3663, 0.0387, 0.259]]}}, "values": {"formation_energy_eV_per_atom": -3.226, "energy_above_hull_meV_per_atom": 0, "band_gap_eV": 2.93, "gap_is_direct": false, "least_direct_gap_eV": 2.99, "density_g_per_cm3": 5.39, "volume_Å3_per_atom": 10.88, "magnetic_order": "ferromagnetic", "kind_of_order_is_decided_in_this_method": false, "net_moment_μB_per_formula_unit": 3.0, "dimensions_of_bonding": 3, "is_polar": false, "nearest_neighbours_Å": {"Mn–O": 1.9, "Mg–O": 2.03, "Y–O": 2.24}, "neighbours": {"Y": "8 O at 2.24 to 2.66 Å [1 more O at 3.13 Å]", "Mg": "6 O (2 at 2.03 and 4 at 2.06 Å) [MgO₆ octahedron]", "Mn": "6 O (4 at 1.90 and 2 at 1.92 Å) [MnO₆ octahedron]", "O1": "1 Mn at 1.90 Å, 1 Mg at 2.06 Å and 3 Y (1 at 2.28, 1 at 2.49 and 1 at 2.63 Å)", "O2": "1 Mn at 1.92 Å, 1 Mg at 2.06 Å and 3 Y (1 at 2.29, 1 at 2.47 and 1 at 2.66 Å)", "O3": "1 Mn at 1.90 Å, 1 Mg at 2.03 Å and 2 Y at 2.24 and 2.29 Å"}, "shortest_distances_of_other_pairs_Å": {"Y–Mg": 3.04, "Y–Mn": 3.05, "Y–Y": 3.69, "Mg–Mn": 3.76}, "lowest_mixture_of_other_formulas": [{"formula": "Y2Mn2O7", "space_group": "Fd-3m", "share_of_atoms": 0.458, "formation_energy_eV_per_atom": -2.906, "structure_is_from": "the Materials Project"}, {"formula": "Y2O3", "space_group": "Ia-3", "share_of_atoms": 0.292, "formation_energy_eV_per_atom": -3.96, "structure_is_from": "the Materials Project"}, {"formula": "Mg6MnO8", "space_group": "Fm-3m", "share_of_atoms": 0.25, "formation_energy_eV_per_atom": -2.85, "structure_is_from": "the Materials Project"}], "energy_above_that_mixture_meV_per_atom": -27}, "notes_on_the_results": {"notes": ["Another state ties with parallel spins, which are shown by convention.", "The lowest orders that were compared lie within 1 meV per magnetic atom of each other, so in this method the crystal would order only below about 10 K, if at all, unless other pairs of spins couple more strongly.", "Through its 8 O, Y shares faces with 1 Mg and 1 Mn, edges with 4 Y, 2 Mg and 2 Mn, and corners with 6 Y, 1 Mg and 1 Mn. Through its 6 O, Mg shares faces with 2 Y, edges with 4 Y, and corners with 2 Y and 6 Mn. Through its 6 O, Mn shares faces with 2 Y, edges with 4 Y, and corners with 2 Y and 6 Mg.", "The relaxed crystal is itself among the listed phases, one from Alexandria.", "The magnetic order is undecided, since the lowest states are too close to rank with confidence.", "The gap depends on the order: in r²SCAN+U and on the same k-points, another state, with opposed spins and no net moment, has a gap that is 0.16 eV wider.", "Occupations of the d shells' natural orbitals, out of 1 for each spin, with U = 1.7 eV on Mn: Mn, majority 0.99 × 3, 0.48 × 2 and minority 0.33, 0.32, 0.14, 0.13, 0.12.", "The band gap is indirect, from a point near k = (0.26, 0, −0.23) to the zone-boundary point k = (0.5, 0.5, −0.5). Both edges of the gap belong to the majority spin. The least direct gap within one spin lies at the zone-boundary point k = (0.5, 0.5, −0.5). Here k is in the reciprocal axes of the conventional cell."]}, "run_times": {"relaxation_and_ground_state": ["The learned potential PET-OMat, first guess at the structure, which DFT may not use (20 atoms): 7 s on 4 vCPUs (Intel Xeon).", "r²SCAN+U single point, 5 runs (20 atoms, 48 k-points): from 14 s (light settings) to 23 s (spin-polarised) on 4 vCPUs (AMD EPYC), summing to 92 s.", "r²SCAN+U single point, 11 runs (spin-polarised): from 7 s (20 atoms, 48 k-points, light settings) to 55 s (40 atoms, 96 k-points) on 16 vCPUs, summing to 3.8 min.", "r²SCAN+U relaxation (20 atoms, 48 k-points, spin-polarised, 5 steps): 17 s on 16 vCPUs (AMD EPYC).", "r²SCAN+U single point with band energies, 2 runs (20 atoms, 192 k-points, spin-polarised): 18 s (bands at 26 k-points) and 29 s (bands at 114 k-points) on 16 vCPUs (AMD EPYC).", "Together these used 84 vCPU-minutes."]}}